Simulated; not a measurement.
{"formula": "MnB", "space_group": "Cmcm", "property": "lattice thermal conductivity", "of": {"temperature_K": 300}, "method": {"name": "the phonons' Boltzmann equation with three-phonon, four-phonon and isotope scattering but none by electrons or spins, and wave-like tunnelling between branches, on forces from r²SCAN", "program": "The DFT code, phono3py 4.13 and FourPhonon 1.3, with our own scripts for the force constants", "known_error": "In our test on six metals, against the lattice's part in published calculations that have the electrons' scattering, three came within 15% and three were about 2 to 4 times too high, and four carbides and nitrides that we checked for their high values were 4 to 9 times too high."}, "notes": ["The conductivity is a mean over directions, for the perfect lattice as it is at 0 K, whether or not that survives to this temperature.", "The force constants were fitted to the forces in 126 randomly displaced supercells, without the long-range forces of Born charges, which need a gap.", "The forces are those of the ferromagnetic state that was calculated, at 0 K. Heat that the spins carry is left out, and so is their scattering of phonons. That scattering would lower the lattice's part, above all where the spins are disordered.", "In r²SCAN the crystal has no gap, or one of under 0.1 eV. Heat that electrons carry, which is most of a good metal's, is left out, and so is their scattering of phonons. In our test, InAs, InSb and black phosphorus, whose calculated gaps are under 0.1 eV, came within 13% of their measured conductivities. Cu, TiC and θ-TaN came within 15% of the lattice's part in published calculations that have that scattering, but W was 4 times as high. Al was about 2 to 3.5 times as high as published even without it. TiN, HfN, TaC and NbC, which were checked for their high values, were 4 to 9 times as high as published lattice parts.", "The strongest bonds set the cubic forces' share, which says little of a loosely held atom.", "The carriers' medians are weighted by the heat that each mode carries, and that of the free path needn't be the product of the other two. These medians follow whichever modes still carry the heat, so more scattering can raise them.", "Branches are counted from the lowest at each wavevector.", "The phonons' mesh has 4,046 wavevectors, and a listed mode's share of the heat is that of all its equivalent wavevectors together. The modes nearest Γ also stand for the longer waves that the mesh misses, so their shares, and those of the lowest frequencies, depend on the mesh.", "The grains' walls are taken to scatter every phonon.", "The heat capacity and the diffusivity too are the vibrations' alone.", "The supercells' electrons are smeared by 0.2 eV, which weakens any anomaly that comes from the Fermi surface.", "Wavevectors q are in the reciprocal axes of the conventional cell.", "The remaining notes are on the crystal's structure and ground state.", "r²SCAN can give a metal moments that are too large, or that the real one lacks, and can choose the wrong order."], "caution": "Some of these results are doubtful; see the notes after them.", "structure": {"cell": {"a": 2.972, "b": 7.625, "c": 2.945}, "sites": [["Mn", "4c", 0, 0.1441, 0.25], ["B", "4c", 0, 0.4316, 0.25]], "relaxed_in": "r²SCAN", "starting_structure": "a calculated one from the Materials Cloud three-dimensional crystals database, as copied in the data set Massive Atomic Diversity"}, "values": {"conductivity_W_per_m_K": 81, "conductivity_by_axis_W_per_m_K": {"a": 75, "b": 74, "c": 93}, "isotopically_pure_conductivity_W_per_m_K": 82, "conductivity_in_100_nm_grains_W_per_m_K": 36, "lattice_thermal_diffusivity_mm2_per_s": 23, "isochoric_heat_capacity_MJ_per_m3_K": 3.49, "heat_carriers": {"median_free_path_nm": 150, "median_speed_km_per_s": 4.7, "median_lifetime_ps": 29, "percent_of_heat_capacity_that_carries_half_the_heat": 2.5}, "frequency_below_which_heat_is_carried_cm-1": {"50%": 163, "90%": 236}, "percent_of_heat_by_frequency_cm-1": {"0 to 100": 16, "100 to 150": 24, "150 to 200": 34, "200 to 250": 19, "250 to 300": 5, "over 300": 2}, "percent_of_heat_by_branch": {"1": 33, "2": 29, "3": 31, "4": 3, "5": 2, "6": 0, "7 to 12": 1}, "modes_that_carry_the_most_heat": [{"branch": 3, "at": "q = (0, 0, 1/17)", "equivalent_wavevectors": 2, "frequency_cm-1": 58, "speed_km_per_s": 8.6, "lifetime_ps": 150, "percent_of_heat": 1.7}, {"branch": 3, "at": "q = (1/17, 0, 0)", "equivalent_wavevectors": 2, "frequency_cm-1": 51, "speed_km_per_s": 7.7, "lifetime_ps": 140, "percent_of_heat": 1.2}, {"branch": 3, "at": "q = (0, 1/7, 1/17)", "equivalent_wavevectors": 4, "frequency_cm-1": 79, "speed_km_per_s": 8.5, "lifetime_ps": 60, "percent_of_heat": 1.1}, {"branch": 3, "at": "q = (0, 1/7, 0)", "equivalent_wavevectors": 2, "frequency_cm-1": 53, "speed_km_per_s": 8.4, "lifetime_ps": 110, "percent_of_heat": 1.0}, {"branch": 3, "at": "q = (1/17, 1/7, 2/17)", "equivalent_wavevectors": 8, "frequency_cm-1": 139, "speed_km_per_s": 7.9, "lifetime_ps": 39, "percent_of_heat": 0.9}, {"branch": 3, "at": "q = (1/17, 2/7, 2/17)", "equivalent_wavevectors": 8, "frequency_cm-1": 163, "speed_km_per_s": 7.6, "lifetime_ps": 42, "percent_of_heat": 0.8}, {"branch": 3, "at": "q = (1/17, 2/7, 1/17)", "equivalent_wavevectors": 8, "frequency_cm-1": 131, "speed_km_per_s": 7.9, "lifetime_ps": 33, "percent_of_heat": 0.8}, {"branch": 3, "at": "q = (1/17, 1/7, 1/17)", "equivalent_wavevectors": 8, "frequency_cm-1": 98, "speed_km_per_s": 8.4, "lifetime_ps": 25, "percent_of_heat": 0.8}], "heat_capacity_weighted_anharmonic_linewidth_percent_of_frequency": 0.48, "cubic_forces_at_classical_thermal_displacements_percent_of_harmonic": 13, "four_phonon_percent_of_heat_carrying_phonons_scattering": 3, "tunnelling_percent_of_conductivity": 0}, "measured": ["Measured on MnB (Pnma): thermal conductivity 7.7 W/(m K).", "Measured on MnB (Pnma): thermal conductivity 7.74 W/(m K)."], "ground_state": {"method": "r²SCAN", "program": "dft", "energy_above_hull_meV_per_atom": 11, "magnetic_order": "ferromagnetic"}, "notes_on_the_results": {"notes": ["Its phonons live so long that scattering by electrons, which is left out, may well dominate. So the conductivity may be several times too high, and fall too fast with temperature.", "The conductivity would be 3% higher without four-phonon scattering, and 4% lower in the relaxation-time approximation.", "Our own correction for the longest sound waves, which phono3py's mesh samples poorly, gives 5% of the conductivity.", "A separate calculation of its harmonic spectrum, by frozen waves, found no imaginary mode at its own wavevectors.", "The remaining notes are on the crystal's structure and ground state.", "The crystal lies 11 meV per atom above another structure of this formula, a measured one (COD 4003013) in space group Pnma."]}, "run_times": {"this_property": ["Drawing of randomly displaced supercells: 1 s on 4 vCPUs (AMD EPYC).", "r²SCAN single point, 132 runs (spin-polarised): from 9 s (16 atoms, 120 k-points) to 80 s (32 atoms, 180 k-points) on 16 vCPUs (AMD EPYC), summing to 48 min.", "phono3py and FourPhonon, phonon Boltzmann transport with three-phonon scattering and randomly sampled four-phonon processes, after a fit of force constants to given forces (4 atoms, 4,046 three-phonon q-points): 5.0 min on 16 vCPUs (AMD EPYC).", "Together these used 14 vCPU-hours."]}}